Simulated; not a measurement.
{"formula": "CaMg2Sn2", "space_group": "I4/mmm", "property": "Mössbauer parameters", "of": {"nucleus": "119Sn"}, "method": {"name": "r²SCAN", "program": "dft", "known_error": "In our tests its isomer shifts missed 27 measured ones by 0.12 mm/s on average, and its splittings were typically a quarter off, and too large for tin(II)."}, "notes": ["The parameters are for atoms at rest. Velocities are for the γ ray of 23.87 keV. The splitting has the sign of eQVzz, for the excited level's tabulated quadrupole moment Q of −132 mb (Stone, IAEA, INDC(NDS)-0833, 2021).", "The isomer shift is against CaSnO₃ or SnO₂, from the density at the nucleus by a straight line that is fitted to the measured shifts of 27 sites. How well it ranks similar crystals hasn't been tested.", "Spin–orbit coupling is left out, which can move the gradients at and beside Sn. In our tests it moved some heavy elements' by next to nothing, and Bi's in Bi₂Se₃ by over half."], "structure": {"cell": {"a": 4.655, "c": 12.422}, "sites": [["Ca", "2a", 0, 0, 0], ["Mg", "4d", 0, 0.5, 0.25], ["Sn", "4e", 0, 0, 0.3863]], "relaxed_in": "r²SCAN", "starting_structure": "a calculated one from the Alexandria database"}, "values": {"sites": {"Sn": {"isomer_shift_mm_per_s": 1.9, "quadrupole_splitting_mm_per_s": -1.16, "Vzz_1e21_V_per_m2": 14.0, "asymmetry": 0, "Vzz_axis": "along c (towards a neighbouring Sn)"}}}, "ground_state": {"method": "r²SCAN", "program": "dft", "energy_above_hull_meV_per_atom": 58, "magnetic_order": "none"}, "notes_on_the_results": {"notes": ["By Löwdin's projections, Sn's valence shell holds 1.57 s and 3.85 p electrons, of which the p orbital along the axis of Vzz holds 1.07 electrons, and the two across it 1.39 each on average. These counts move charge from anions to cations, so they compare only between sites with like neighbours, and to about 0.03 electron. In our tests such counts followed large changes of a gradient, but not always those of about 10%. In a few test crystals an s electron was worth about +3.6 mm/s of shift, and a p electron −0.4."]}, "run_times": {"this_property": ["r²SCAN single point with electric field gradients, 2 runs (5 atoms): 12 s (1,600 k-points) and 20 s (3,087 k-points) on 4 vCPUs (AMD EPYC).", "r²SCAN single point (5 atoms, 800 k-points): 9 s on 4 vCPUs (AMD EPYC).", "Together these used 2.7 vCPU-minutes."]}}